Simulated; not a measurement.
{"material": "amorphous Si₅₃N₂₆H₁₃O₈ at 2.185 g/cm³", "family": "covalent amorphous films", "design": {"base": "Si", "second": "N", "second_percent": 26, "third": "H", "third_percent": 13, "fourth": "O", "fourth_percent": 8, "packing": 85}, "nominal_atomic_percent": {"H": 13.0, "N": 26.0, "O": 8.0, "Si": 53.0}, "method": "One cell of this glass, which learned potentials quenched from the melt and DFT then relaxed. One cell's values scatter about the glass's. Springs hindered gas molecules from forming while it was hot, and O from bonding to C or H. The density is an input. So fast a quench leaves far more dangling bonds than a real film has, and the composition may really crystallise or unmix. VASP then calculated the cells in r²SCAN+rVV10 at one k-point, without spin. A cell counts as relaxed if no force is over 0.15 eV/Å. A learned potential proposes how the ions follow a strain or a field, and directions in which it slides are pinned. That can leave one cell's modulus a fifth too high. The moduli are Voigt's averages, an upper bound. Neighbours are counted within 0.4 Å of the sum of their covalent radii but not across four-membered rings, and their means are over the atoms other than hydrogen. The mean bond length averages each kind of bond's median, and leaves out bonds to hydrogen. The formation energy is from the elements' crystals and molecules, whose runs had their own cutoff and k-meshes, with no correction. The electrons' responses are plain r²SCAN's. The spectrum is of independent electrons on a finer mesh, with the empty bands raised by HSE06's shift. The index is at 633 nm, from ε∞ in a finite field, with that spectrum's dispersion. A defect's absorption can pull a cell's index below √ε∞.", "check_against_measurements": {"summary": "Against measurements on deposited films, at their measured densities, this method's mean error, and its root-mean-square error in a change, were: Young's modulus 15% high and 31% (9 cases, and 4 with no value); index 31% high and 76% (10 cases, and 7 with no value); dielectric constant κ 4% low and 23% (13 cases, and 1 with no value). Over amorphous materials of all sorts, they were 1% high and 2% for 50 bond lengths, and 1% high and 13% for 53 coordination numbers. The index did no better than predicting no change. No formation energy or thermal conductivity was compared.", "properties": {"Young's modulus": {"bar": "missed, with an error in a change of 31%, against a bar of 22% and 143% for predicting no change", "least_change_taken_as_resolved": "37%"}, "dielectric constant κ": {"bar": "missed, with an error in a change of 23%, against a bar of 15% and 40% for predicting no change", "least_change_taken_as_resolved": "27%"}, "mean bond length": {"bar": "missed, with an error in a change of 2.7% among films, against a bar of 2% and 22% for predicting no change", "least_change_taken_as_resolved": "4%"}, "mean coordination number": {"bar": "missed, with an error in a change of 13% (15% among films), against a bar of 10% and 69% for predicting no change", "least_change_taken_as_resolved": "17%"}}, "failed": {"refractive index": "an error in a change of 76%, against a bar of 3.5% and 18% for predicting no change"}}, "atoms_in_the_cell": {"H": 14, "N": 28, "O": 9, "Si": 58}, "density_g_per_cm3": 2.185, "youngs_modulus_gpa": 84.578, "mean_coordination": 3.474, "mean_bond_length_angstrom": 1.973, "formation_energy_ev_per_atom": -0.665, "pressure_gpa": -1.63, "bulk_modulus_gpa": 49.44, "shear_modulus_gpa": 34.809, "hse06_gap_between_levels_at_gamma_ev": 1.157, "failures": ["It gave no response to a field. Its ε∞ was very uneven or far too large, as a level in the gap can make it, and is left out."], "structure_from_the_learned_potential": {"cubic_cell_side_angstrom": 11.831, "positions_angstrom": {"H": [[10.396, 4.977, 2.836], [10.368, 11.797, 6.75], [10.327, 5.529, 8.813], [1.231, 1.709, 7.72], [9.622, 10.986, 4.137], [0.076, 2.264, 5.579], [8.221, 10.21, 8.984], [11.548, 3.913, 1.033], [10.453, 9.846, 10.02], [8.053, 5.108, 9.078], [0.505, 3.603, 6.46], [1.724, 3.047, 11.279], [3.862, 1.839, 5.275], [2.269, 3.615, 3.163]], "N": [[7.161, 10.71, 2.443], [9.467, 0.413, 9.755], [9.145, 1.998, 5.684], [9.583, 2.872, 8.363], [5.162, 3.826, 6.403], [7.636, 1.592, 3.33], [7.506, 0.979, 0.66], [6.811, 8.569, 5.365], [7.911, 4.284, 4.226], [7.486, 3.809, 1.425], [1.923, 4.039, 8.845], [4.303, 9.685, 6.397], [2.619, 10.488, 8.651], [4.055, 0.258, 10.22], [6.782, 0.452, 9.878], [4.78, 0.329, 7.577], [5.787, 10.655, 0.047], [5.296, 2.775, 9.044], [8.251, 2.861, 10.688], [8.808, 11.245, 4.69], [9.111, 4.533, 6.629], [6.117, 11.476, 5.067], [5.446, 9.961, 9.036], [11.574, 3.102, 6.033], [7.784, 0.122, 7.247], [4.947, 9.249, 3.57], [6.969, 6.04, 6.505], [8.422, 10.148, 11.6]], "O": [[1.519, 11.445, 11.206], [10.884, 2.489, 10.89], [1.291, 9.313, 3.821], [10.822, 11.405, 0.139], [10.622, 9.465, 3.167], [0.761, 11.021, 1.981], [0.495, 8.564, 1.325], [0.464, 1.529, 0.997], [9.753, 2.239, 1.577]], "Si": [[9.791, 7.643, 6.205], [4.565, 6.922, 9.592], [2.79, 10.887, 10.353], [10.405, 6.702, 9.737], [7.366, 7.752, 6.804], [7.12, 4.975, 2.745], [7.592, 7.67, 3.88], [9.93, 8.081, 3.857], [1.994, 7.401, 9.666], [2.77, 4.532, 4.233], [3.482, 8.597, 11.207], [5.4, 5.495, 6.018], [3.183, 6.981, 1.12], [9.801, 10.886, 10.835], [8.325, 5.543, 5.481], [0.768, 6.921, 1.252], [4.077, 7.721, 3.207], [2.411, 2.577, 7.99], [3.597, 3.144, 5.956], [8.156, 2.658, 4.521], [2.131, 8.005, 4.373], [3.808, 6.497, 7.36], [5.533, 11.19, 10.285], [10.035, 3.11, 6.71], [1.921, 4.329, 10.564], [11.192, 6.218, 3.023], [8.106, 2.178, 1.722], [8.237, 4.045, 8.064], [6.336, 9.135, 2.518], [4.199, 1.41, 8.871], [4.247, 10.548, 7.877], [7.38, 11.689, 3.835], [6.185, 2.959, 7.5], [0.487, 11.791, 0.593], [3.972, 5.279, 11.262], [7.296, 11.113, 0.76], [5.639, 8.905, 0.307], [1.608, 9.122, 8.134], [11.089, 2.576, 0.681], [5.496, 3.509, 10.693], [1.8, 5.596, 8.076], [4.902, 5.587, 3.726], [5.525, 9.772, 5.148], [7.609, 4.366, 11.476], [0.972, 6.046, 4.676], [8.063, 11.677, 8.905], [6.403, 8.459, 9.031], [7.691, 8.529, 11.085], [6.199, 0.633, 6.605], [9.079, 0.283, 6.124], [0.493, 6.15, 10.933], [6.964, 1.736, 11.034], [0.31, 9.59, 2.571], [11.167, 8.36, 8.002], [0.009, 6.397, 6.798], [3.02, 8.461, 6.412], [8.88, 6.529, 11.579], [9.629, 2.149, 9.909]]}}, "structure_relaxed_by_dft": {"cubic_cell_side_angstrom": 11.831, "positions_angstrom": {"H": [[10.39, 4.96, 2.875], [10.398, 11.771, 6.776], [10.338, 5.519, 8.838], [1.229, 1.711, 7.724], [9.62, 10.956, 4.129], [0.114, 2.292, 5.549], [8.197, 10.201, 9.011], [11.536, 3.929, 1.061], [10.466, 9.831, 10.047], [8.019, 5.093, 9.074], [0.505, 3.672, 6.414], [1.764, 3.038, 11.296], [3.788, 1.795, 5.276], [2.236, 3.631, 3.147]], "N": [[7.15, 10.72, 2.442], [9.459, 0.417, 9.773], [9.175, 1.981, 5.677], [9.58, 2.868, 8.364], [5.173, 3.783, 6.334], [7.65, 1.589, 3.333], [7.483, 0.999, 0.661], [6.789, 8.524, 5.338], [7.917, 4.288, 4.229], [7.506, 3.837, 1.43], [1.933, 4.044, 8.847], [4.324, 9.677, 6.408], [2.623, 10.484, 8.666], [4.042, 0.269, 10.221], [6.775, 0.464, 9.88], [4.774, 0.337, 7.588], [5.777, 10.67, 0.052], [5.291, 2.795, 9.025], [8.27, 2.872, 10.692], [8.815, 11.236, 4.689], [9.124, 4.523, 6.634], [6.134, 11.475, 5.083], [5.445, 9.972, 9.042], [11.593, 3.1, 6.041], [7.795, 0.13, 7.247], [4.934, 9.263, 3.558], [6.959, 6.017, 6.487], [8.404, 10.14, 11.608]], "O": [[1.501, 11.43, 11.225], [10.894, 2.504, 10.891], [1.307, 9.307, 3.821], [10.795, 11.419, 0.154], [10.625, 9.449, 3.18], [0.729, 11.025, 1.996], [0.51, 8.555, 1.338], [0.457, 1.535, 1.003], [9.742, 2.235, 1.568]], "Si": [[9.757, 7.66, 6.222], [4.57, 6.903, 9.553], [2.784, 10.894, 10.366], [10.432, 6.723, 9.723], [7.338, 7.73, 6.796], [7.115, 4.999, 2.769], [7.603, 7.664, 3.834], [9.914, 8.073, 3.875], [1.969, 7.387, 9.651], [2.762, 4.535, 4.219], [3.48, 8.596, 11.208], [5.393, 5.477, 5.982], [3.172, 6.982, 1.098], [9.787, 10.874, 10.842], [8.35, 5.537, 5.477], [0.747, 6.904, 1.266], [4.081, 7.728, 3.195], [2.401, 2.589, 7.986], [3.582, 3.118, 5.94], [8.204, 2.662, 4.504], [2.146, 8.007, 4.385], [3.807, 6.476, 7.334], [5.53, 11.202, 10.292], [10.052, 3.101, 6.713], [1.913, 4.328, 10.575], [11.177, 6.208, 3.051], [8.093, 2.194, 1.726], [8.234, 4.036, 8.056], [6.347, 9.139, 2.528], [4.185, 1.419, 8.873], [4.251, 10.551, 7.884], [7.388, 11.692, 3.836], [6.178, 2.961, 7.479], [0.462, 11.797, 0.604], [3.97, 5.279, 11.234], [7.288, 11.13, 0.762], [5.661, 8.915, 0.304], [1.597, 9.129, 8.136], [11.084, 2.589, 0.688], [5.537, 3.551, 10.671], [1.777, 5.597, 8.058], [4.896, 5.578, 3.693], [5.532, 9.754, 5.146], [7.643, 4.381, 11.484], [0.984, 6.061, 4.687], [8.06, 11.678, 8.911], [6.412, 8.48, 9.033], [7.697, 8.5, 11.078], [6.197, 0.626, 6.62], [9.109, 0.266, 6.131], [0.493, 6.151, 10.943], [6.972, 1.755, 11.026], [0.313, 9.583, 2.581], [11.188, 8.368, 7.984], [11.811, 6.41, 6.786], [3.035, 8.454, 6.432], [8.942, 6.548, 11.623], [9.636, 2.151, 9.912]]}}, "run_times": ["melt and quenches on learned NEPs in LAMMPS, and an anneal on PET-MAD-S 1.6, 6 runs (106 to 112 atoms): 5,525 to 6,458 s each on 4 vCPUs (AMD EPYC).", "r²SCAN+rVV10 relaxation in VASP, 6 runs (106 to 112 atoms): 562 to 1,104 s each on 16 vCPUs (AMD EPYC, Intel Xeon).", "r²SCAN response to a field in VASP, 4 runs (107 to 112 atoms): 725 to 2,804 s each on 16 vCPUs (AMD EPYC, Intel Xeon).", "r²SCAN response to a field in VASP (again, by damped steps, as the Born charges had missed their sum rule), 3 runs (107 to 109 atoms): 2,035 to 4,123 s each on 16 vCPUs (AMD EPYC, Intel Xeon).", "r²SCAN+rVV10 force constants in VASP, 4 runs (107 to 112 atoms): 887 to 996 s each on 16 vCPUs (AMD EPYC).", "r²SCAN+rVV10 elastic constants in VASP, 6 runs (106 to 112 atoms): 732 to 2,238 s each on 16 vCPUs (AMD EPYC, Intel Xeon).", "HSE06 levels in VASP, 4 runs (107 to 112 atoms): 95 to 158 s each on 16 vCPUs (AMD EPYC, Intel Xeon).", "r²SCAN optical spectrum in VASP, 4 runs (107 to 112 atoms): 383 to 828 s each on 16 vCPUs (AMD EPYC, Intel Xeon)."]}